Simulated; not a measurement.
{"formula": "ErNi4B", "space_group": "P6/mmm", "property": "optical response and colour of a metal", "method": {"name": "r²SCAN", "program": "our DFT code", "known_error": "In our tests on 21 metals, its reflectance near 633 nm missed the measured one by 4 percentage points in the median, but by 19 to 28 in copper, TiN and AuAl₂, and in an earlier test by 38 in VN."}, "notes": ["The spectrum is that of independent particles, without local fields or spin–orbit coupling. The free electrons' damping isn't calculated, but taken as 0.1 eV. The transitions between bands are smeared by 0.1 eV, and their lifetimes, which would smooth peaks and dips, are left out.", "A reflectance is a flat surface's at normal incidence, and the colour is that of its mirror reflection in daylight. They and ε are means over polarisations. The film is free-standing and has that mean ε, and the sunlight is AM1.5G. The sphere is far smaller than the wavelength, and a value for a range is a mean over photon energy.", "The 4f electrons of Er are held in the core, so every transition from or to them is missing.", "The lowest plasmon is taken as the first energy at which ε₁ rises through zero with an ε₂ under 2, or under 5 if that zero is sharp. The strongest peak of energy loss can lie far higher. Over 8 eV ε₁ often grazes zero, so the plasmon can be many eV wide, and another zero could have counted. Its energy hasn't been tested against measurement.", "The remaining notes are on the crystal's structure and ground state.", "Er is calculated as trivalent, with its 4f electrons held in the core, so their moment and levels are left out. Its PAW file is pslibrary's, regenerated with an added f projector that was set by agreement with VASP."], "values": {"unscreened_plasma_energy_of_free_electrons_eV": 3.74, "least_unscreened_plasma_energy_over_polarisations_eV": 2.94, "polarisation_of_plasmon_and_onset": "along c", "lowest_plasmon_eV": 14.92, "interband_onset_eV": null, "reflectance_percent": {"450 nm": 59, "550 nm": 62, "633 nm": 62, "650 nm": 62}, "permittivity_at_633_nm": {"ε1": -5.5, "ε2": 27}, "interband_ε2": {"0.5 eV": 80, "0.75 eV": 63, "1 eV": 46, "1.25 eV": 32, "1.5 eV": 28, "2 eV": 26, "3 eV": 11, "5 eV": 7.8}, "plasmonic_quality_−ε1/ε2_at_633_nm": 0.21, "colour_CIELAB": {"L*": 83, "a*": 0, "b*": 3, "C*": 3}, "sunlight_absorbed_by_an_opaque_piece_percent": 37, "daylight_through_a_10_nm_film_percent": 20, "width_of_hyperbolic_range_eV": 0.0, "absorption_of_a_small_sphere_in_water_um2_per_um3": {"400 to 700 nm": 16, "700 to 1350 nm": 4.5}, "mean_interband_ε2_from_800_to_2500_nm": 46}, "structure": {"cell": {"a": 4.905, "c": 6.877}, "sites": [["Er", "1a", 0, 0, 0], ["Er", "1b", 0, 0, 0.5], ["Ni", "2c", "1/3", "2/3", 0], ["Ni", "6i", 0.5, 0, 0.2911], ["B", "2d", "1/3", "2/3", 0.5]], "relaxed_in": "r²SCAN", "starting_structure": "a calculated one from the Materials Project"}, "ground_state": {"method": "r²SCAN", "program": "our DFT code", "energy_above_hull_meV_per_atom": 0, "magnetic_order_without_4f_moments": "none"}, "notes_on_the_results": {"notes": ["The free electrons' plasma energy is 3.74 eV (2.9 across c and 5.0 along c). The plasmon is given for light polarised along c, where the crystal conducts best. That polarisation's ε₁ first rises through zero at 8.66 eV, but with an ε₂ of 2.1 that is too damped to count as a plasmon. With such a loss a zero counts only if its width is under a fifth of its energy, and this one's width is 1.83 eV. The lowest zero that is sharp, or has little loss, is the plasmon at 14.92 eV.", "For light polarised along c, the ε₂ of the transitions between bands is already over 1 at 0.3 eV, the lowest energy that is looked at, so no onset is given. A clear window, in which it stays under 1 just above the plasmon, is looked for only where the plasmon lies under 5 eV.", "At 633 nm, depending on the polarisation, it reflects 60% across c and 67% along c, a contrast of 7 points.", "The absorption of a small sphere of it in water has no strong, clear peak between 0.5 and 5 eV, but rises to 67 μm² per μm³ by 5 eV. The sphere's plasmon needs ε₁ near −3.5 and a small ε₂.", "From 4.18 eV to 4.68 eV, ε₁ is negative for one polarisation and positive for another, and that is the widest of several such stretches. But to count as hyperbolic it has to be larger in size than ε₂ in both, and no such range is 0.05 eV wide. Within that stretch it comes nearest at 4.32 eV, where ε is 0.50 + 7.5i across c and −2.7 + 7.9i along c."]}, "run_times": {"this_property": ["Our DFT code, r²SCAN single point with independent-particle optics (12 atoms, 567 k-points, 97 empty bands): 37 min on 4 vCPUs (AMD EPYC)."]}}